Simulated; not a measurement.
{"material": "amorphous In₇₈Al₁₃Mg₉ oxide", "nominal_atomic_percent": {"Al": 5.3, "In": 31.77, "Mg": 3.67, "O": 59.27}, "how_its_cells_were_made": "The learned potential PET-MAD-S 1.6 cooled 6 melts of about 100 atoms (starting temperature 3100 to 3600 K) at 68 to 210 K/ps, with its pressure corrected to DFT's, to 45% of their starting temperature, and then to 300 K in a few ps. VASP, in r²SCAN+rVV10 without spin, then relaxed each glass's atoms and volume at 0 K. Springs kept the hot anions from pairing. So fast a quench leaves more disorder than a real glass has, and the composition may really crystallise or unmix.", "cell": "Number 5 of 6. One cell's values scatter about the glass's.", "atoms_in_the_cell": {"Al": 6, "In": 32, "Mg": 3, "O": 60}, "structure": {"method": "A learned potential's quench, last relaxed in r²SCAN+rVV10 by our DFT code.", "cubic_cell_side_angstrom": 10.877, "positions_angstrom": {"Al": [[5.5, 3.57, 6.82], [9.07, 6.78, 2.74], [6.11, 7.7, 1.23], [1.44, 4.12, 10.07], [10.04, 3.81, 0.83], [9.89, 3.78, 8.37]], "In": [[5.29, 7.08, 4.05], [3.07, 10.75, 9.11], [6.27, 6.15, 9.43], [6.2, 10.34, 3.15], [10.44, 0.98, 10.07], [1.56, 7.11, 4.45], [7.93, 5.7, 6.28], [3.05, 9.04, 1.55], [1.65, 0.02, 3.92], [7.42, 1.95, 4.9], [4.1, 4.86, 1.38], [10.1, 0.99, 6.64], [9.65, 1.72, 2.91], [6.15, 8.55, 6.84], [4.66, 3.11, 9.6], [8.66, 9.59, 4.91], [2.19, 1.55, 0.99], [0.76, 5.92, 7.38], [9.24, 6.25, 10.4], [7.8, 9.55, 10.46], [3.87, 0.71, 6.09], [7.15, 4.77, 2.75], [4.06, 6.02, 6.87], [2.88, 4.01, 4.19], [10.42, 9.38, 1.94], [10.36, 4.41, 4.46], [3.4, 7.56, 9.62], [9.33, 8.33, 7.86], [7.12, 2.2, 0.86], [1.0, 6.47, 1.59], [6.69, 0.52, 8.01], [1.36, 9.57, 6.76]], "Mg": [[5.22, 0.03, 0.3], [4.26, 1.63, 3.13], [0.64, 8.97, 9.84]], "O": [[10.5, 10.12, 8.07], [9.21, 4.18, 9.94], [10.72, 3.48, 2.54], [9.98, 7.46, 1.15], [9.69, 2.38, 5.0], [5.68, 1.07, 1.87], [4.93, 6.59, 0.24], [1.34, 4.98, 5.32], [4.1, 9.45, 10.56], [7.53, 9.4, 8.42], [2.21, 0.7, 7.42], [6.01, 6.5, 5.97], [4.11, 4.1, 5.91], [6.54, 9.49, 1.19], [8.01, 0.46, 6.37], [5.04, 7.44, 8.29], [3.12, 4.26, 10.44], [1.39, 10.84, 10.53], [10.77, 6.3, 3.38], [2.61, 5.75, 2.7], [7.06, 3.64, 6.08], [2.81, 9.89, 5.26], [4.76, 8.25, 2.41], [10.76, 10.46, 5.25], [0.75, 4.09, 8.48], [9.7, 2.01, 8.37], [6.32, 9.02, 4.72], [9.15, 8.51, 3.28], [10.6, 7.28, 9.08], [5.22, 2.06, 7.7], [2.6, 6.09, 8.32], [7.64, 2.79, 2.93], [1.4, 8.71, 2.91], [8.85, 5.15, 1.5], [5.93, 3.82, 0.29], [7.09, 6.91, 2.52], [3.49, 7.07, 5.17], [3.88, 1.37, 10.39], [0.75, 2.64, 10.83], [9.77, 9.97, 10.84], [6.84, 0.7, 10.11], [5.38, 4.62, 8.28], [5.46, 1.09, 4.65], [5.0, 10.27, 7.42], [3.26, 3.04, 2.19], [1.9, 7.83, 0.25], [9.2, 2.07, 0.74], [8.17, 0.27, 3.55], [9.76, 4.76, 6.86], [7.39, 7.43, 10.74], [2.18, 8.92, 8.56], [0.52, 7.67, 6.24], [2.73, 1.83, 4.56], [0.4, 5.1, 0.22], [8.29, 7.99, 6.17], [8.03, 6.34, 8.36], [8.52, 5.52, 4.23], [5.15, 5.01, 3.23], [3.14, 0.13, 2.28], [0.32, 0.45, 2.33]]}}, "density": {"method": "The volume that VASP's r²SCAN+rVV10 gave after the learned potential's quench.", "known_error": "It was 4% from the measured density (root mean square) in 45 oxide glasses and dense films.", "g_per_cm3": 6.28}, "thermal_conductivity": {"method": "Calculated by the harmonic theory of Allen and Feldman, in r²SCAN+rVV10 without spin, by our plane-wave PAW DFT code. That relaxed the cell's atoms again at its volume, to 0.003 eV/Å, and found its force constants by perturbation theory, at 500 eV and Γ. They were interpolated to 4×4×4 wavevectors, with the long-ranged forces of the Born charges. A mode's diffusivity sums its couplings to the others by the heat flux, and we gave that sum's delta function a Gaussian's standard deviation of 1.1 meV, which is four spacings of the lower half of the modes. The modes have Bose–Einstein statistics, and the structure is frozen at every temperature. Anharmonicity, the long free paths of sound waves, any electrons' heat and a film's interfaces are left out.", "known_error": "It usually reads low, and it failed its check on films. For about 55 bulk oxide glasses at room temperature, it gave a median 0.8 of the measured value, and 0.65 to 1.1 for eight in ten. About a quarter of those were measured as diffusivities, which we multiplied by our own heat capacities. For 19 oxide and nitride films the median was 0.8 too, but that range was 0.5 to 1.6, and it predicted the changes between one laboratory's films no better than assuming none. In–Zn and In–Ga–Zn oxides read 0.45 to 0.75, and no oxide of Hf or Zr could be checked. Other temperatures are nearly unchecked, and the cold values can be much lower still, as Si₃N₄'s was at 100 K.", "at_300_k_w_per_m_k": 0.753, "along_x_y_and_z_at_300_k_w_per_m_k": [0.699, 0.734, 0.826], "by_temperature_w_per_m_k": {"100 K": 0.396, "150 K": 0.535, "200 K": 0.636, "250 K": 0.705, "300 K": 0.753, "400 K": 0.811, "500 K": 0.843, "600 K": 0.861}}, "dielectric_response": {"method": "Perturbation theory in r²SCAN+rVV10 by our DFT code, on a shifted 2×2×2 mesh, with the ions' part from the harmonic modes at Γ. One soft mode can dominate that part in a cell.", "known_error": "These weren't themselves checked against measurements. In 356 oxide cells both constants were a median 2% above those of a method in VASP, whose static constant erred by about 25% against measured oxides. That one was 1.6 to 1.8 times too high for five of nine films with much La or Zr, and only 0.4 to 0.6 of the four highest measured constants, those of Nb₂O₅, SrTa₂O₆, LaLuO₃ and a bismuth borate.", "electronic_dielectric_constant": 4.18, "static_dielectric_constant": 13.7, "mean_born_charges_e": {"Al": 2.88, "In": 3.24, "Mg": 1.99, "O": -2.11}}, "notes_on_the_results": {"remarks": ["1 of the 6 melts showed Bragg peaks at first, and ended amorphous only when cooled again, faster."]}, "run_times": ["r²SCAN+rVV10 relaxation, perturbation theory with a field and Allen–Feldman sums in our DFT code (101 atoms): 643 s on 16 vCPUs (AMD EPYC)."]}